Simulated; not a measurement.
{"step": "SiFI2* → SiI2* + F*", "face": "NiSi(010)", "about": "Part of a network of reactions for the thermal atomic layer deposition of NiSi on itself. The slab was cut from the crystal at rev-vdW-DF2's lattice (a = 5.156, b = 3.364, c = 5.600 Å), and is 6.7 Å thick, with its lowest 40% of atoms held and Ni and Si outermost. In rev-vdW-DF2 its surface energy is 16% above that of the lowest face that was tried, (111), at chemical potentials midway between those of the film's equilibria with its two neighbouring solids. In rev-vdW-DF2's tests of this slab with Cl, CO and an adatom, a finer k-mesh than the energies' moved an energy of adsorption by up to 0.01 eV (0.9%), a wider cell (where the site was the same) by 0.05 eV (3.9%), and more held layers by 0.03 eV (2.3%), where the percentages are of those energies' mean size. Large adsorbates in the wide cell also shift the top atoms sideways, by up to 0.5 Å, which those tests don't cover. ", "method": "Plane-wave PAW DFT in our DFT code. rev-vdW-DF2 made the structures and vibrations, from starts that learned potentials proposed, and r²SCAN+rVV10, optB88-vdW and RPBE are single points on those structures. optB88-vdW is close kin to rev-vdW-DF2, so their agreement shows little, and RPBE has no dispersion, so it binds large fragments too weakly. A star marks what is adsorbed. Each fragment is alone in its cell on a clean face, where a film that grows is crowded and rough. Energies are electronic, with no zero-point energy unless they say so. The slab is Ni40Si40, with its lowest 32 atoms held, in a cell of 1.16 nm² by 25 Å, with a dipole correction. Its k-mesh is 2×2 shifted for structures and 3×3 shifted for energies, which are extrapolated from a Gaussian smearing of 0.2 eV. Each energy had a search for lower electronic states. rev-vdW-DF2's also tested for a magnet, and the other methods have spin only where it found one. Wavenumbers are with the slab held still, so by the reduced mass the stretch of a bond to one of its atoms is too low, by up to about half where that atom is much the lighter. Reactants and products are each at their lowest found, and apart, from runs that aren't among those timed here. Atoms count as bonded within 1.22 times the sum of their covalent radii plus 0.1 Å, and hollows of different stacking aren't told apart.", "search": "The learned potential PET-MAD began 18 scans and 40 guesses with the bonds half made, and refined the lowest, which it also tried at 24 other places. Another learned potential climbed from 32 copies of the lowest tops. DFT tried 2 of the lowest paths, and a lower one may exist. Moves between sites and conformers are taken to be faster than the step. One calculator jumped between all these structures, which is the likely cause of any warning on its trajectory's energy.", "known_errors": ["Against 15 barriers of small molecules on Ru, Rh, Ir and NiAl, derived from measurements (three are those of functionals that match molecular beams, one of them RPBE), the mean absolute error was 0.41 eV (46% of the mean size) in rev-vdW-DF2, 0.50 (55%) in r²SCAN+rVV10, 0.35 (39%) in optB88-vdW and 0.16 (18%) in RPBE. On average rev-vdW-DF2 put the 7 from the gas 0.56 eV (77%) too low, the 5 splittings on the surface 0.29 eV (31%) too low and the 3 recombinations 0.28 eV (22%) too high. In rev-vdW-DF2, 29 differences between them of over 0.2 eV (0.87 on average) were 58% off, and 86% had the right sign. So rev-vdW-DF2 missed our pass mark (0.2 eV and 25%, with differences under 50% off and 85% right in sign). RPBE met it. Trends between faces are barely tested. No measured case had a halogen, a precursor or a large ligand, or was on Mo or a silicide.", "A random 162 steps were searched again on PET-MAD alone, about three times as hard and from another seed. In rev-vdW-DF2 its top was over 0.1 eV lower (about 14% of a typical barrier) in 24, and that much higher in 11. Only 10 of the lower ones were converged saddles that lead to the products, and those were at most 0.5 eV lower.", "As a test of the program alone, VASP made r²SCAN+rVV10 single points on the same structures for 1099 steps of smaller fragments without spin. Its barriers differed from our DFT code's by a mean 0.004 eV (0.6% of their mean size), and by at most 0.03."], "outcome": "The top is a saddle that was converged on DFT's forces, with a negative curvature along its mode. DFT relaxations from its two sides gave the structures before and after it. Those could stop at 0.05 eV/Å, so either may be a shelf and no true minimum.", "top_above_the_reactants_eV": {"rev-vdW-DF2": 0.5, "r²SCAN+rVV10": 0.63, "optB88-vdW": 0.47, "RPBE": 0.67, "range": "0.20 eV, 35% of their mean size (0.16 eV without RPBE)"}, "reaction_energy_eV": {"rev-vdW-DF2": -0.73, "r²SCAN+rVV10": -0.94, "optB88-vdW": -0.72, "RPBE": -0.79, "range": "0.22 eV, 28% of their mean size (0.22 eV without RPBE)", "signs": "agree"}, "rates": {"about": "By transition-state theory, at kT/h over the highest in free energy of the top and the two sides, with no tunnelling, diffusion or count of equivalent paths. Where two fragments meet, a constant is per site, and is to be multiplied by both coverages. The adsorbate's atoms vibrate harmonically on a rigid slab, with imaginary modes and those under 50 cm⁻¹ raised to that, which understates the entropy of what is loosely bound.", "°C": [200, 300, 400], "forward": {"rev-vdW-DF2_zero_point_change_to_the_top_eV": -0.03, "rev-vdW-DF2_prefactor_over_the_top_at_300_°C_per_s": "1.8e+12", "log10_rate_constant_per_s": {"rev-vdW-DF2": [7.2, 8.1, 8.7], "r²SCAN+rVV10": [5.8, 7.0, 7.8], "optB88-vdW": [7.5, 8.4, 9.0], "RPBE": [5.4, 6.6, 7.5], "range": [2.1, 1.8, 1.5], "range_without_RPBE": [1.7, 1.4, 1.2]}}, "backward": {"rev-vdW-DF2_zero_point_change_to_the_top_eV": -0.03, "rev-vdW-DF2_prefactor_over_the_top_at_300_°C_per_s": "5.3e+12", "log10_rate_constant_per_s": {"rev-vdW-DF2": [-0.1, 2.2, 3.8], "r²SCAN+rVV10": [-3.7, -0.8, 1.2], "optB88-vdW": [0.3, 2.5, 4.1], "RPBE": [-2.5, 0.2, 2.1], "range": [4.0, 3.3, 2.9], "range_without_RPBE": [4.0, 3.3, 2.9]}}}, "in_rev-vdW-DF2": {"apart": {"SiFI2*": "Si to 1 Ni; I to 1 Si (×2)", "F*": "F to 1 Si", "SiI2*": "I to 1 Ni (×2); Si to 2 Si"}, "along_the_path": {"before": {"eV_against_the_top_on_the_structures_mesh": -0.05, "parting_F1–Si2_Å": 1.93, "bonded": "F to 1 Si; Si to 1 Si; I to 2 Ni (×2)"}, "top": {"eV_against_the_top_on_the_structures_mesh": 0.0, "parting_F1–Si2_Å": 2.39, "bonded": "F to 1 Si; Si to 1 Si; I to 2 Ni (×2)"}, "after": {"eV_against_the_top_on_the_structures_mesh": -0.61, "parting_F1–Si2_Å": 4.28, "bonded": "F to 1 Si; Si to 2 Ni and 1 Si; I to 2 Ni and 1 Si; I to 2 Ni"}}, "at_the_top": {"bonds_to_the_slab_Å": {"F1–Si(s)": [1.7], "Si2–Si(s)": [2.41], "I3–Ni(s)": [2.62, 2.72], "I4–Ni(s)": [2.63, 2.78]}, "own_bonds_Å": {"Si2–I3": 2.94, "Si2–I4": 2.79}, "bader_charge_e": -0.88, "bader_charges_e": {"F1": -0.89, "Si2": 0.53, "I3": -0.27, "I4": -0.26}, "work_function_eV": {"clean": 5.01, "with_it": 4.8}, "d_band_centre_of_the_bonded_atoms_when_clean_eV": -1.77, "largest_move_of_a_slab_atom_Å": 0.32, "wavenumbers_cm-1": "115i 43 44 49 82 94 101 134 169 186 268 472", "structure_Å": "F1 0.00 0.00 1.59; Si2 0.97 2.05 2.35; I3 -1.81 3.00 2.25; I4 3.20 0.38 2.37; Si(s) -0.68 0.05 0.04; Si(s) 1.53 2.56 0.06; Ni(s) -2.71 4.25 0.00; Ni(s) -2.20 1.73 0.00; Ni(s) 3.15 -0.85 0.04; Ni(s) 3.80 1.70 0.00"}}, "notes": ["Past the top further bonds part, to give SiI* + F* + I*, so the path doesn't end at the equation's products, and any backward rate follows only from detailed balance."], "run_times": ["a search for a fragment's poses with the learned potential PET-MAD (84 atoms): 491 s on 16 vCPUs (Intel Xeon).", "a search for a step's saddles with the learned potential PET-MAD (84 atoms): 2,682 s on 16 vCPUs (AMD EPYC).", "rev-vdW-DF2 search for a saddle and its ends in our DFT code, with the learned potential PET-MAD choosing the steps (84 atoms): 1,977 s on 16 vCPUs (Intel Xeon).", "rev-vdW-DF2 relaxation of a slab in our DFT code (80 atoms): 40 s on 16 vCPUs (Intel Xeon).", "rev-vdW-DF2 single point on a slab in our DFT code, with a search for lower electronic states, 3 runs (80 to 84 atoms): 38 to 545 s each on 16 vCPUs (AMD EPYC, Intel Xeon).", "r²SCAN+rVV10 single point on a slab in our DFT code, with a search for lower electronic states, 2 runs (80 to 84 atoms): 219 to 477 s each on 16 vCPUs (AMD EPYC, Intel Xeon).", "optB88-vdW single point on a slab in our DFT code, with a search for lower electronic states, 2 runs (80 to 84 atoms): 35 to 76 s each on 16 vCPUs (AMD EPYC).", "RPBE single point on a slab in our DFT code, with a search for lower electronic states, 2 runs (80 to 84 atoms): 28 to 61 s each on 16 vCPUs (AMD EPYC, Intel Xeon).", "searches for saddles and their ends with a learned potential, and not DFT (84 atoms): 23 s on one shared H100.", "rev-vdW-DF2 force constants of an adsorbate by finite differences in our DFT code (84 atoms): 320 s on 16 vCPUs (AMD EPYC)."]}